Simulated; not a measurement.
{"series": "Core levels after adsorption of tBuOH on the metals, nitrides and oxides that meet in selective deposition", "what_changes": "the surface", "about": "These values are gathered from the members' own records, and the series may have further members that aren't given here. A pair of members is compared in the methods that have both. The methods disagree on it if two put it in opposite orders, each by more than any stated margin, and it's otherwise too close to tell if one is within that margin. Signs are counted likewise. A percentage is null where the mean size is within the margin. Agreement between methods doesn't show that they're right.", "quantities": [{"quantity": "O 1s binding energy from the Fermi level, in eV", "methods_and_checks": ["Plane-wave PAW DFT in VASP 6.6.1, as the difference of total energies with and without a core hole, corrected on a surface for the hole's periodic images. Each functional takes the same structure, which r²SCAN+rVV10 in our DFT code relaxed, mostly from a learned potential's proposal. Each element's binding energies are tied to one measured line, so the functionals' agreement on their size shows little, and it's their changes between members that test them. The runs have a frozen core, and on our test molecules r²SCAN's 2p shifts of Al, Si, P and S were on average 6 to 7% larger than all-electron PySCF's, by up to 0.6 eV, and some metals' were off by as large a share or more. A small shift whose initial- and final-state parts nearly cancel can be off by a larger one. A member with unlike atoms of an element gives the sort that its note names. Unless the quantity names an element, that atom can be of another element from one member to the next, as the one that binds comes first. Outside metals each face has its own zero, its vacuum level, so a change of binding energy between faces includes that of their potentials, and spectra wouldn't show it as it stands. Members can differ in their site and coverage, and their own records have the known errors."], "members": [{"member": "bare Cu(111)", "note": "1s of O in tBuOH, bonded to H and C, and to Cu of the surface; its sort is unchecked against measurements", "r²SCAN": 532.69, "RPBE": 532.68, "PBEsol": 532.66}, {"member": "bare Ru(0001)", "note": "1s of O in tBuOH, bonded to H and C, and to Ru of the surface; its sort is unchecked against measurements", "r²SCAN": 532.75, "RPBE": 532.71, "PBEsol": 532.72}, {"member": "Ru(0001), with a quarter layer of O in hcp hollows (2×2)", "note": "1s of O in tBuOH, bonded to H and C, and to Ru of the surface; its sort is unchecked against measurements", "r²SCAN": 532.55, "RPBE": 532.55, "PBEsol": 532.56}, {"member": "bare Mo(110)", "note": "1s of O in tBuOH, bonded to H and C, and to 2 Mo of the surface; its sort is unchecked against measurements", "r²SCAN": 533.41, "RPBE": 533.37, "PBEsol": 533.44}], "agreement": {"margin": 0.1, "all methods": {"on_each_member's_sign": {"agree": 4, "disagree": 0}, "on_each_pair's_order": {"agree": 4, "disagree": 0, "too_close_to_tell": 2}}, "RPBE against r²SCAN": {"on_each_member's_sign": {"agree": 4, "disagree": 0}, "on_each_pair's_order": {"agree": 5, "disagree": 0, "too_close_to_tell": 1}, "mean_difference": -0.0225, "mean_absolute_difference_as_percent_of_the_mean_size": 0.0, "mean_absolute_difference_in_changes_between_members_as_percent_of_their_mean_size": 5.7}, "PBEsol against r²SCAN": {"on_each_member's_sign": {"agree": 4, "disagree": 0}, "on_each_pair's_order": {"agree": 4, "disagree": 0, "too_close_to_tell": 2}, "mean_difference": -0.005, "mean_absolute_difference_as_percent_of_the_mean_size": 0.0, "mean_absolute_difference_in_changes_between_members_as_percent_of_their_mean_size": 8.3}}}, {"quantity": "shift from free tBuOH's O bonded to H and C, in eV", "methods_and_checks": ["Plane-wave PAW DFT in VASP 6.6.1, as the difference of total energies with and without a core hole, corrected on a surface for the hole's periodic images. Each functional takes the same structure, which r²SCAN+rVV10 in our DFT code relaxed, mostly from a learned potential's proposal. Each element's binding energies are tied to one measured line, so the functionals' agreement on their size shows little, and it's their changes between members that test them. The runs have a frozen core, and on our test molecules r²SCAN's 2p shifts of Al, Si, P and S were on average 6 to 7% larger than all-electron PySCF's, by up to 0.6 eV, and some metals' were off by as large a share or more. A small shift whose initial- and final-state parts nearly cancel can be off by a larger one. A member with unlike atoms of an element gives the sort that its note names. Unless the quantity names an element, that atom can be of another element from one member to the next, as the one that binds comes first. Outside metals each face has its own zero, its vacuum level, so a change of binding energy between faces includes that of their potentials, and spectra wouldn't show it as it stands. Members can differ in their site and coverage, and their own records have the known errors."], "members": [{"member": "bare Cu(111)", "note": "1s of O in tBuOH, bonded to H and C, and to Cu of the surface; counted from free tBuOH's O bonded to H and C; its sort is unchecked against measurements", "r²SCAN": -0.73, "RPBE": -0.94, "PBEsol": -0.76}, {"member": "bare Ru(0001)", "note": "1s of O in tBuOH, bonded to H and C, and to Ru of the surface; counted from free tBuOH's O bonded to H and C; its sort is unchecked against measurements", "r²SCAN": -0.48, "RPBE": -0.65, "PBEsol": -0.45}, {"member": "Ru(0001), with a quarter layer of O in hcp hollows (2×2)", "note": "1s of O in tBuOH, bonded to H and C, and to Ru of the surface; counted from free tBuOH's O bonded to H and C; its sort is unchecked against measurements", "r²SCAN": -0.52, "RPBE": -0.66, "PBEsol": -0.48}, {"member": "bare Mo(110)", "note": "1s of O in tBuOH, bonded to H and C, and to 2 Mo of the surface; counted from free tBuOH's O bonded to H and C; its sort is unchecked against measurements", "r²SCAN": -0.23, "RPBE": -0.41, "PBEsol": -0.16}, {"member": "hydroxylated monoclinic HfO₂(-111), with 2.3 terminal OH and 2.3 bridging OH per nm²", "note": "1s of O in tBuOH, bonded to H and C, and to Hf of the surface; counted from free tBuOH's O bonded to H and C; its sort is unchecked against measurements", "r²SCAN": -0.81, "HSE06": -0.79, "PBEsol": -0.86}, {"member": "amorphous SiO₂ with 4.1 OH per nm²", "note": "1s of O in tBuOH (which has no bond to the surface), bonded to H and C; counted from free tBuOH's O bonded to H and C; its sort is unchecked against measurements", "r²SCAN": 0.44, "HSE06": 0.44, "PBEsol": 0.4}, {"member": "α-cristobalite SiO₂(101) with 4.9 single silanols per nm²", "note": "1s of O in tBuOH (which has no bond to the surface), bonded to H and C; counted from free tBuOH's O bonded to H and C; its sort is unchecked against measurements", "r²SCAN": 0.16, "HSE06": 0.17, "PBEsol": 0.16}], "agreement": {"margin": 0.1, "all methods": {"on_each_member's_sign": {"agree": 7, "disagree": 0}, "on_each_pair's_order": {"agree": 19, "disagree": 0, "too_close_to_tell": 2}}, "PBEsol against r²SCAN": {"on_each_member's_sign": {"agree": 7, "disagree": 0}, "on_each_pair's_order": {"agree": 19, "disagree": 0, "too_close_to_tell": 2}, "mean_difference": 0.00286, "mean_absolute_difference_as_percent_of_the_mean_size": 7.7, "mean_absolute_difference_in_changes_between_members_as_percent_of_their_mean_size": 10.0}, "RPBE against r²SCAN": {"on_each_member's_sign": {"agree": 4, "disagree": 0}, "on_each_pair's_order": {"agree": 5, "disagree": 0, "too_close_to_tell": 1}, "mean_difference": -0.175, "mean_absolute_difference_as_percent_of_the_mean_size": 35.7, "mean_absolute_difference_in_changes_between_members_as_percent_of_their_mean_size": 14.3}, "HSE06 against r²SCAN": {"on_each_member's_sign": {"agree": 3, "disagree": 0}, "on_each_pair's_order": {"agree": 3, "disagree": 0}, "mean_difference": 0.01, "mean_absolute_difference_as_percent_of_the_mean_size": 2.1, "mean_absolute_difference_in_changes_between_members_as_percent_of_their_mean_size": 1.6}}}, {"quantity": "C 1s binding energy from the Fermi level, in eV", "methods_and_checks": ["Plane-wave PAW DFT in VASP 6.6.1, as the difference of total energies with and without a core hole, corrected on a surface for the hole's periodic images. Each functional takes the same structure, which r²SCAN+rVV10 in our DFT code relaxed, mostly from a learned potential's proposal. Each element's binding energies are tied to one measured line, so the functionals' agreement on their size shows little, and it's their changes between members that test them. The runs have a frozen core, and on our test molecules r²SCAN's 2p shifts of Al, Si, P and S were on average 6 to 7% larger than all-electron PySCF's, by up to 0.6 eV, and some metals' were off by as large a share or more. A small shift whose initial- and final-state parts nearly cancel can be off by a larger one. A member with unlike atoms of an element gives the sort that its note names. Unless the quantity names an element, that atom can be of another element from one member to the next, as the one that binds comes first. Outside metals each face has its own zero, its vacuum level, so a change of binding energy between faces includes that of their potentials, and spectra wouldn't show it as it stands. Members can differ in their site and coverage, and their own records have the known errors."], "members": [{"member": "bare Cu(111)", "note": "1s of C in tBuOH, bonded to O and 3 C; its own record has a doubt; its sort is unchecked against measurements. With a hole in every cell the work function is under 2 eV, so the species probably draws too many electrons.", "r²SCAN": 286.93, "RPBE": 286.91, "PBEsol": 286.89}, {"member": "bare Ru(0001)", "note": "1s of C in tBuOH, bonded to O and 3 C; its sort is unchecked against measurements", "r²SCAN": 286.86, "RPBE": 286.78, "PBEsol": 286.78}, {"member": "Ru(0001), with a quarter layer of O in hcp hollows (2×2)", "note": "1s of C in tBuOH, bonded to O and 3 C; its own record has a doubt; its sort is unchecked against measurements. With a hole in every cell the work function is under 2 eV, so the species probably draws too many electrons.", "r²SCAN": 286.63, "RPBE": 286.62, "PBEsol": 286.61}, {"member": "bare Mo(110)", "note": "1s of C in tBuOH, bonded to 3 C and O; its sort is unchecked against measurements", "r²SCAN": 287.13, "RPBE": 287.01, "PBEsol": 287.06}], "agreement": {"margin": 0.1, "all methods": {"on_each_member's_sign": {"agree": 4, "disagree": 0}, "on_each_pair's_order": {"agree": 4, "disagree": 0, "too_close_to_tell": 2}}, "RPBE against r²SCAN": {"on_each_member's_sign": {"agree": 4, "disagree": 0}, "on_each_pair's_order": {"agree": 4, "disagree": 0, "too_close_to_tell": 2}, "mean_difference": -0.0575, "mean_absolute_difference_as_percent_of_the_mean_size": 0.0, "mean_absolute_difference_in_changes_between_members_as_percent_of_their_mean_size": 24.8}, "PBEsol against r²SCAN": {"on_each_member's_sign": {"agree": 4, "disagree": 0}, "on_each_pair's_order": {"agree": 5, "disagree": 0, "too_close_to_tell": 1}, "mean_difference": -0.0525, "mean_absolute_difference_as_percent_of_the_mean_size": 0.0, "mean_absolute_difference_in_changes_between_members_as_percent_of_their_mean_size": 13.4}}}, {"quantity": "shift from free tBuOH's C bonded to O and 3 C, in eV", "methods_and_checks": ["Plane-wave PAW DFT in VASP 6.6.1, as the difference of total energies with and without a core hole, corrected on a surface for the hole's periodic images. Each functional takes the same structure, which r²SCAN+rVV10 in our DFT code relaxed, mostly from a learned potential's proposal. Each element's binding energies are tied to one measured line, so the functionals' agreement on their size shows little, and it's their changes between members that test them. The runs have a frozen core, and on our test molecules r²SCAN's 2p shifts of Al, Si, P and S were on average 6 to 7% larger than all-electron PySCF's, by up to 0.6 eV, and some metals' were off by as large a share or more. A small shift whose initial- and final-state parts nearly cancel can be off by a larger one. A member with unlike atoms of an element gives the sort that its note names. Unless the quantity names an element, that atom can be of another element from one member to the next, as the one that binds comes first. Outside metals each face has its own zero, its vacuum level, so a change of binding energy between faces includes that of their potentials, and spectra wouldn't show it as it stands. Members can differ in their site and coverage, and their own records have the known errors."], "members": [{"member": "bare Cu(111)", "note": "1s of C in tBuOH, bonded to O and 3 C; counted from free tBuOH's C bonded to O and 3 C; its own record has a doubt; its sort is unchecked against measurements. With a hole in every cell the work function is under 2 eV, so the species probably draws too many electrons.", "r²SCAN": -0.42, "RPBE": -0.61, "PBEsol": -0.5}, {"member": "bare Ru(0001)", "note": "1s of C in tBuOH, bonded to O and 3 C; counted from free tBuOH's C bonded to O and 3 C; its sort is unchecked against measurements", "r²SCAN": -0.3, "RPBE": -0.48, "PBEsol": -0.35}, {"member": "Ru(0001), with a quarter layer of O in hcp hollows (2×2)", "note": "1s of C in tBuOH, bonded to O and 3 C; counted from free tBuOH's C bonded to O and 3 C; its own record has a doubt; its sort is unchecked against measurements. With a hole in every cell the work function is under 2 eV, so the species probably draws too many electrons.", "r²SCAN": -0.37, "RPBE": -0.49, "PBEsol": -0.39}, {"member": "bare Mo(110)", "note": "1s of C in tBuOH, bonded to 3 C and O; counted from free tBuOH's C bonded to O and 3 C; its sort is unchecked against measurements", "r²SCAN": -0.44, "RPBE": -0.67, "PBEsol": -0.51}, {"member": "hydroxylated monoclinic HfO₂(-111), with 2.3 terminal OH and 2.3 bridging OH per nm²", "note": "1s of C in tBuOH, bonded to O and 3 C; counted from free tBuOH's C bonded to O and 3 C; its sort is unchecked against measurements", "r²SCAN": -0.29, "HSE06": -0.27, "PBEsol": -0.37}, {"member": "amorphous SiO₂ with 4.1 OH per nm²", "note": "1s of C in tBuOH (which has no bond to the surface), bonded to O and 3 C; counted from free tBuOH's C bonded to O and 3 C; its sort is unchecked against measurements", "r²SCAN": 0.12, "HSE06": 0.13, "PBEsol": 0.06}, {"member": "α-cristobalite SiO₂(101) with 4.9 single silanols per nm²", "note": "1s of C in tBuOH (which has no bond to the surface), bonded to O and 3 C; counted from free tBuOH's C bonded to O and 3 C; its sort is unchecked against measurements", "r²SCAN": 0.27, "HSE06": 0.28, "PBEsol": 0.23}], "agreement": {"margin": 0.1, "all methods": {"on_each_member's_sign": {"agree": 6, "disagree": 0, "too_close_to_tell": 1}, "on_each_pair's_order": {"agree": 15, "disagree": 0, "too_close_to_tell": 6}}, "PBEsol against r²SCAN": {"on_each_member's_sign": {"agree": 6, "disagree": 0, "too_close_to_tell": 1}, "on_each_pair's_order": {"agree": 15, "disagree": 0, "too_close_to_tell": 6}, "mean_difference": -0.0571, "mean_absolute_difference_as_percent_of_the_mean_size": 18.1, "mean_absolute_difference_in_changes_between_members_as_percent_of_their_mean_size": 8.5}, "RPBE against r²SCAN": {"on_each_member's_sign": {"agree": 4, "disagree": 0}, "on_each_pair's_order": {"agree": 2, "disagree": 0, "too_close_to_tell": 4}, "mean_difference": -0.18, "mean_absolute_difference_as_percent_of_the_mean_size": 47.1, "mean_absolute_difference_in_changes_between_members_as_percent_of_their_mean_size": null}, "HSE06 against r²SCAN": {"on_each_member's_sign": {"agree": 3, "disagree": 0}, "on_each_pair's_order": {"agree": 3, "disagree": 0}, "mean_difference": 0.0133, "mean_absolute_difference_as_percent_of_the_mean_size": 5.9, "mean_absolute_difference_in_changes_between_members_as_percent_of_their_mean_size": 1.8}}}, {"quantity": "shift from free tBuOH's C bonded to 3 H and C, in eV", "methods_and_checks": ["Plane-wave PAW DFT in VASP 6.6.1, as the difference of total energies with and without a core hole, corrected on a surface for the hole's periodic images. Each functional takes the same structure, which r²SCAN+rVV10 in our DFT code relaxed, mostly from a learned potential's proposal. Each element's binding energies are tied to one measured line, so the functionals' agreement on their size shows little, and it's their changes between members that test them. The runs have a frozen core, and on our test molecules r²SCAN's 2p shifts of Al, Si, P and S were on average 6 to 7% larger than all-electron PySCF's, by up to 0.6 eV, and some metals' were off by as large a share or more. A small shift whose initial- and final-state parts nearly cancel can be off by a larger one. A member with unlike atoms of an element gives the sort that its note names. Unless the quantity names an element, that atom can be of another element from one member to the next, as the one that binds comes first. Outside metals each face has its own zero, its vacuum level, so a change of binding energy between faces includes that of their potentials, and spectra wouldn't show it as it stands. Members can differ in their site and coverage, and their own records have the known errors."], "members": [{"member": "bare Cu(111)", "note": "1s of C in tBuOH, bonded to 3 H and C; counted from free tBuOH's C bonded to 3 H and C; its own record has a doubt; its sort is unchecked against measurements. With a hole in every cell the work function is under 2 eV, so the species probably draws too many electrons.", "r²SCAN": -0.74, "RPBE": -0.91, "PBEsol": -0.8}, {"member": "bare Ru(0001)", "note": "1s of C in tBuOH, bonded to 3 H and C; counted from free tBuOH's C bonded to 3 H and C; its sort is unchecked against measurements", "r²SCAN": -0.82, "RPBE": -0.96, "PBEsol": -0.86}, {"member": "Ru(0001), with a quarter layer of O in hcp hollows (2×2)", "note": "1s of C in tBuOH, bonded to 3 H and C; counted from free tBuOH's C bonded to 3 H and C; its own record has a doubt; its sort is unchecked against measurements. With a hole in every cell the work function is under 2 eV, so the species probably draws too many electrons.", "r²SCAN": -0.46, "RPBE": -0.52, "PBEsol": -0.47}, {"member": "bare Mo(110)", "note": "1s of C in tBuOH, bonded to 3 H and C; counted from free tBuOH's C bonded to 3 H and C (the one at 290.38 eV in r²SCAN, 1.52 Å from its heavy neighbour); its sort is unchecked against measurements. Of its like atoms that share a line, only the one with the hole gives the shift. They differ in the gas, so a step to another member can include a change of atom.", "r²SCAN": -0.81, "RPBE": -0.97, "PBEsol": -0.83}, {"member": "hydroxylated monoclinic HfO₂(-111), with 2.3 terminal OH and 2.3 bridging OH per nm²", "note": "1s of C in tBuOH, bonded to 3 H and C; counted from free tBuOH's C bonded to 3 H and C; its sort is unchecked against measurements", "r²SCAN": -0.5, "HSE06": -0.49, "PBEsol": -0.58}, {"member": "amorphous SiO₂ with 4.1 OH per nm²", "note": "1s of C in tBuOH (which has no bond to the surface), bonded to 3 H and C; counted from free tBuOH's C bonded to 3 H and C; its sort is unchecked against measurements", "r²SCAN": -0.06, "HSE06": -0.08, "PBEsol": -0.12}, {"member": "α-cristobalite SiO₂(101) with 4.9 single silanols per nm²", "note": "1s of C in tBuOH (which has no bond to the surface), bonded to 3 H and C; counted from free tBuOH's C bonded to 3 H and C; its sort is unchecked against measurements", "r²SCAN": 0.14, "HSE06": 0.14, "PBEsol": 0.11}], "agreement": {"margin": 0.1, "all methods": {"on_each_member's_sign": {"agree": 6, "disagree": 0, "too_close_to_tell": 1}, "on_each_pair's_order": {"agree": 17, "disagree": 0, "too_close_to_tell": 4}}, "PBEsol against r²SCAN": {"on_each_member's_sign": {"agree": 6, "disagree": 0, "too_close_to_tell": 1}, "on_each_pair's_order": {"agree": 17, "disagree": 0, "too_close_to_tell": 4}, "mean_difference": -0.0429, "mean_absolute_difference_as_percent_of_the_mean_size": 8.5, "mean_absolute_difference_in_changes_between_members_as_percent_of_their_mean_size": 6.9}, "RPBE against r²SCAN": {"on_each_member's_sign": {"agree": 4, "disagree": 0}, "on_each_pair's_order": {"agree": 3, "disagree": 0, "too_close_to_tell": 3}, "mean_difference": -0.133, "mean_absolute_difference_as_percent_of_the_mean_size": 18.7, "mean_absolute_difference_in_changes_between_members_as_percent_of_their_mean_size": 30.4}, "HSE06 against r²SCAN": {"on_each_member's_sign": {"agree": 2, "disagree": 0, "too_close_to_tell": 1}, "on_each_pair's_order": {"agree": 3, "disagree": 0}, "mean_difference": -0.00333, "mean_absolute_difference_as_percent_of_the_mean_size": 4.3, "mean_absolute_difference_in_changes_between_members_as_percent_of_their_mean_size": 4.7}}}, {"quantity": "shift from the substrate's own line, of a surface atom that the species has changed, in eV", "methods_and_checks": ["Plane-wave PAW DFT in VASP 6.6.1, as the difference of total energies with and without a core hole, corrected on a surface for the hole's periodic images. Each functional takes the same structure, which r²SCAN+rVV10 in our DFT code relaxed, mostly from a learned potential's proposal. Each element's binding energies are tied to one measured line, so the functionals' agreement on their size shows little, and it's their changes between members that test them. The runs have a frozen core, and on our test molecules r²SCAN's 2p shifts of Al, Si, P and S were on average 6 to 7% larger than all-electron PySCF's, by up to 0.6 eV, and some metals' were off by as large a share or more. A small shift whose initial- and final-state parts nearly cancel can be off by a larger one. A member with unlike atoms of an element gives the sort that its note names. Unless the quantity names an element, that atom can be of another element from one member to the next, as the one that binds comes first. Outside metals each face has its own zero, its vacuum level, so a change of binding energy between faces includes that of their potentials, and spectra wouldn't show it as it stands. Members can differ in their site and coverage, and their own records have the known errors."], "members": [{"member": "bare Cu(111)", "note": "2p3/2 of surface Cu bonded to 9 Cu, and to O of the species; its sort is unchecked against measurements", "r²SCAN": -0.37, "RPBE": -0.38, "PBEsol": -0.38}, {"member": "bare Ru(0001)", "note": "3d5/2 of surface Ru bonded to 9 Ru, and to O of the species; its sort is unchecked against measurements", "r²SCAN": -0.18, "RPBE": -0.19, "PBEsol": -0.15}, {"member": "Ru(0001), with a quarter layer of O in hcp hollows (2×2)", "note": "3d5/2 of surface Ru bonded to 9 Ru, and to O of the species; its sort is unchecked against measurements", "r²SCAN": -0.31, "RPBE": -0.3, "PBEsol": -0.26}, {"member": "bare Mo(110)", "note": "3d5/2 of surface Mo bonded to 10 Mo, and to O of the species; its sort is unchecked against measurements", "r²SCAN": -0.1, "RPBE": -0.12, "PBEsol": -0.11}, {"member": "hydroxylated monoclinic HfO₂(-111), with 2.3 terminal OH and 2.3 bridging OH per nm²", "note": "4f7/2 of surface Hf bonded to 6 O, and to O of the species; its sort is unchecked against measurements", "r²SCAN": 0.24, "HSE06": 0.27, "PBEsol": 0.23}], "agreement": {"margin": 0.1, "all methods": {"on_each_member's_sign": {"agree": 4, "disagree": 0, "too_close_to_tell": 1}, "on_each_pair's_order": {"agree": 8, "disagree": 0, "too_close_to_tell": 2}}, "PBEsol against r²SCAN": {"on_each_member's_sign": {"agree": 4, "disagree": 0, "too_close_to_tell": 1}, "on_each_pair's_order": {"agree": 8, "disagree": 0, "too_close_to_tell": 2}, "mean_difference": 0.01, "mean_absolute_difference_as_percent_of_the_mean_size": 9.2, "mean_absolute_difference_in_changes_between_members_as_percent_of_their_mean_size": 11.2}, "RPBE against r²SCAN": {"on_each_member's_sign": {"agree": 3, "disagree": 0, "too_close_to_tell": 1}, "on_each_pair's_order": {"agree": 4, "disagree": 0, "too_close_to_tell": 2}, "mean_difference": -0.0075, "mean_absolute_difference_as_percent_of_the_mean_size": 5.2, "mean_absolute_difference_in_changes_between_members_as_percent_of_their_mean_size": 9.6}}}, {"quantity": "O 1s binding energy from the clean face's vacuum level, in eV", "methods_and_checks": ["Plane-wave PAW DFT in VASP 6.6.1, as the difference of total energies with and without a core hole, corrected on a surface for the hole's periodic images. Each functional takes the same structure, which r²SCAN+rVV10 in our DFT code relaxed, mostly from a learned potential's proposal. Each element's binding energies are tied to one measured line, so the functionals' agreement on their size shows little, and it's their changes between members that test them. The runs have a frozen core, and on our test molecules r²SCAN's 2p shifts of Al, Si, P and S were on average 6 to 7% larger than all-electron PySCF's, by up to 0.6 eV, and some metals' were off by as large a share or more. A small shift whose initial- and final-state parts nearly cancel can be off by a larger one. A member with unlike atoms of an element gives the sort that its note names. Unless the quantity names an element, that atom can be of another element from one member to the next, as the one that binds comes first. Outside metals each face has its own zero, its vacuum level, so a change of binding energy between faces includes that of their potentials, and spectra wouldn't show it as it stands. Members can differ in their site and coverage, and their own records have the known errors."], "members": [{"member": "hydroxylated monoclinic HfO₂(-111), with 2.3 terminal OH and 2.3 bridging OH per nm²", "note": "1s of O in tBuOH, bonded to H and C, and to Hf of the surface; its sort is unchecked against measurements", "r²SCAN": 537.47, "HSE06": 537.48, "PBEsol": 537.48}, {"member": "amorphous SiO₂ with 4.1 OH per nm²", "note": "1s of O in tBuOH (which has no bond to the surface), bonded to H and C; its sort is unchecked against measurements", "r²SCAN": 538.72, "HSE06": 538.71, "PBEsol": 538.74}, {"member": "α-cristobalite SiO₂(101) with 4.9 single silanols per nm²", "note": "1s of O in tBuOH (which has no bond to the surface), bonded to H and C; its sort is unchecked against measurements", "r²SCAN": 538.44, "HSE06": 538.44, "PBEsol": 538.5}], "agreement": {"margin": 0.1, "all methods": {"on_each_member's_sign": {"agree": 3, "disagree": 0}, "on_each_pair's_order": {"agree": 3, "disagree": 0}}, "HSE06 against r²SCAN": {"on_each_member's_sign": {"agree": 3, "disagree": 0}, "on_each_pair's_order": {"agree": 3, "disagree": 0}, "mean_difference": 0.0, "mean_absolute_difference_as_percent_of_the_mean_size": 0.0, "mean_absolute_difference_in_changes_between_members_as_percent_of_their_mean_size": 1.6}, "PBEsol against r²SCAN": {"on_each_member's_sign": {"agree": 3, "disagree": 0}, "on_each_pair's_order": {"agree": 3, "disagree": 0}, "mean_difference": 0.03, "mean_absolute_difference_as_percent_of_the_mean_size": 0.0, "mean_absolute_difference_in_changes_between_members_as_percent_of_their_mean_size": 4.0}}}, {"quantity": "C 1s binding energy from the clean face's vacuum level, in eV", "methods_and_checks": ["Plane-wave PAW DFT in VASP 6.6.1, as the difference of total energies with and without a core hole, corrected on a surface for the hole's periodic images. Each functional takes the same structure, which r²SCAN+rVV10 in our DFT code relaxed, mostly from a learned potential's proposal. Each element's binding energies are tied to one measured line, so the functionals' agreement on their size shows little, and it's their changes between members that test them. The runs have a frozen core, and on our test molecules r²SCAN's 2p shifts of Al, Si, P and S were on average 6 to 7% larger than all-electron PySCF's, by up to 0.6 eV, and some metals' were off by as large a share or more. A small shift whose initial- and final-state parts nearly cancel can be off by a larger one. A member with unlike atoms of an element gives the sort that its note names. Unless the quantity names an element, that atom can be of another element from one member to the next, as the one that binds comes first. Outside metals each face has its own zero, its vacuum level, so a change of binding energy between faces includes that of their potentials, and spectra wouldn't show it as it stands. Members can differ in their site and coverage, and their own records have the known errors."], "members": [{"member": "hydroxylated monoclinic HfO₂(-111), with 2.3 terminal OH and 2.3 bridging OH per nm²", "note": "1s of C in tBuOH, bonded to O and 3 C; its sort is unchecked against measurements", "r²SCAN": 291.91, "HSE06": 292.01, "PBEsol": 291.94}, {"member": "amorphous SiO₂ with 4.1 OH per nm²", "note": "1s of C in tBuOH (which has no bond to the surface), bonded to O and 3 C; its sort is unchecked against measurements", "r²SCAN": 292.33, "HSE06": 292.41, "PBEsol": 292.37}, {"member": "α-cristobalite SiO₂(101) with 4.9 single silanols per nm²", "note": "1s of C in tBuOH (which has no bond to the surface), bonded to O and 3 C; its sort is unchecked against measurements", "r²SCAN": 292.47, "HSE06": 292.56, "PBEsol": 292.54}], "agreement": {"margin": 0.1, "all methods": {"on_each_member's_sign": {"agree": 3, "disagree": 0}, "on_each_pair's_order": {"agree": 3, "disagree": 0}}, "HSE06 against r²SCAN": {"on_each_member's_sign": {"agree": 3, "disagree": 0}, "on_each_pair's_order": {"agree": 3, "disagree": 0}, "mean_difference": 0.09, "mean_absolute_difference_as_percent_of_the_mean_size": 0.0, "mean_absolute_difference_in_changes_between_members_as_percent_of_their_mean_size": 3.6}, "PBEsol against r²SCAN": {"on_each_member's_sign": {"agree": 3, "disagree": 0}, "on_each_pair's_order": {"agree": 3, "disagree": 0}, "mean_difference": 0.0467, "mean_absolute_difference_as_percent_of_the_mean_size": 0.0, "mean_absolute_difference_in_changes_between_members_as_percent_of_their_mean_size": 7.1}}}]}